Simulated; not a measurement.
{"material": "amorphous SiO₂/largely crystalline HfO₂ with an oxide layer of 75% Li and 25% Ta", "family": "dipole layers between amorphous silica and largely crystalline hafnia", "design": {"dopant": "Ta", "codopant": "Li", "share": 75}, "added_cations_1e14_per_cm2": {"Li": 5.44, "Ta": 1.81}, "method": "Learned potentials made this structure. NEP89 quenched the two films, and PET-MAD relaxed them, and then, with every mass set to 25 u, melted the middle of the stack at 5000 K, held it at 3200 K for 4.5 ps, cooled it to 1400 K in 9 ps and then to 100 K, and relaxed it. r²SCAN at 500 eV (PAW, Γ point, dipole correction) then relaxed it for up to 12 steps, towards 0.12 eV/Å. Atoms tagged 0 stayed where the potentials put them, and those tagged 2 moved as one body. The undoped stacks' and crystalline oxides' values were calculated beforehand in the DFT code, with the same PAW files. A threshold shift is the vacuum step of a blank, which is the same stack with a layer of HfO₂, less this stack's.", "check_against_measurements": "This method missed its check: for six elements, differences between mean shifts were 0.32 V off, where 0.25 was allowed and predicting no change gives 0.44. That supports a large change's direction, and not its size. The other quantities are unchecked. No measured shift was compared for Li.", "limits": "There is no silicon channel, gate metal or fixed charge, and the layer was put at the interface by hand. The potentials have no explicit long-range electrostatics. PET-MAD's energies favour large dipoles more than r²SCAN's do, so it probably exaggerates differences between layers. The slab's free faces can set its gap. The melt's height is fixed by an assumed volume for each oxide, which the added thickness mostly repeats.", "note": "This is one small glass. Its step scatters from glass to glass by 0.6 to 1.2 V, depending on the layer, so only the mean of many is a prediction. A state's shares are as the DFT code divides it among the atoms, and another division would give other shares.", "zero_of_the_shifts": "The blank only adds HfO₂ to HfO₂, which should shift nothing, yet its vacuum step lies 0.26 ± 0.05 V from that of the stack with no layer, for an unknown cause. So the zero of these shifts is unsure by about that much, and those from the blank were mostly more negative than the measured ones.", "threshold_shift_of_all_cells_V": {"mean": -0.899, "standard_error": 0.077, "cells": 127, "mean_from_the_stack_with_no_layer": -0.644}, "r2SCAN": {"vacuum_step_hafnia_less_silica_eV": -0.587, "slab_gap_eV": 4.42, "highest_filled_state_shares": {"O": 0.95, "Si": 0.0, "Hf": 0.03, "Li": 0.01, "Ta": 0.0}, "lowest_empty_state_shares": {"O": 0.43, "Si": 0.0, "Hf": 0.56, "Li": 0.0, "Ta": 0.0}, "threshold_shift_V": 0.133, "largest_force_left_eV_per_angstrom": 0.053, "dopants": {"Li": {"effective_coordination_number": 3.02, "oxygen_bond_angstrom": 1.93, "share_of_its_oxygens_on_Si": 0.53, "share_of_its_oxygens_on_Hf": 0.65}, "Ta": {"effective_coordination_number": 4.79, "oxygen_bond_angstrom": 1.934, "share_of_its_oxygens_on_Si": 0.36, "share_of_its_oxygens_on_Hf": 0.73}}, "Si_O_Si_bridges": 43, "oxygens_on_one_Si": 10, "O_O_bonds": 0}, "structure_from_the_learned_potentials": {"cell_angstrom": [10.5, 10.5, 28.0], "elements": "O O Si Si Si O O O Si O O Si O O Si O Si O Si Si O O O O O Si O Si O O O O Si O Si Si O O Si O O O O Si O O O O O O Si O O Si O O O O O O Si O Si O Si Si O O O Si Si O O O O O O O Hf O O Hf O Hf O Hf Hf O Hf O Hf Hf O O Hf O O O Hf O O O O O O Hf O O Hf O O Hf O O Hf O Hf O Hf O Hf Hf Hf O Hf O Hf O O O Hf O O O O O O O O O Hf O O Hf O Li O Li O Ta Li Li O Li O Ta O O Li O", "tags": "1110001110011001101110100001111000000010001001111010111100111110101110002211112111212211122112112221222112211121111121111221221112121211221111121111111111111111", "positions_angstrom": [[4.999, 9.851, 10.737], [9.285, 0.395, 10.812], [0.749, 6.182, 10.997], [5.177, 0.056, 6.855], [10.236, 8.836, 7.241], [8.065, 0.122, 8.554], [3.153, 3.884, 12.429], [2.5, 10.468, 10.501], [8.064, 0.979, 11.74], [1.141, 4.42, 7.635], [4.697, 5.555, 5.675], [1.692, 3.37, 11.792], [0.935, 2.577, 13.013], [2.021, 5.082, 5.27], [1.091, 3.98, 6.068], [5.994, 8.519, 13.225], [7.405, 9.18, 13.826], [6.965, 6.523, 6.818], [8.962, 9.836, 9.653], [4.759, 5.187, 9.42], [1.089, 6.322, 9.392], [5.476, 10.496, 8.418], [7.963, 6.605, 9.22], [4.266, 1.364, 6.456], [8.49, 2.088, 6.826], [3.159, 6.142, 5.8], [2.283, 10.496, 5.485], [5.491, 0.694, 9.908], [0.748, 4.594, 11.371], [1.833, 2.454, 10.44], [4.74, 6.748, 9.737], [9.384, 10.019, 6.445], [2.674, 8.983, 5.998], [4.204, 9.258, 6.576], [2.622, 1.268, 6.468], [8.585, 3.684, 6.482], [8.774, 4.814, 7.662], [2.877, 6.382, 7.388], [2.637, 1.334, 9.6], [6.706, 0.15, 6.249], [2.934, 7.616, 5.116], [1.292, 8.655, 6.83], [3.31, 9.096, 12.723], [8.154, 0.487, 6.976], [1.854, 2.555, 5.89], [8.063, 8.738, 10.454], [3.199, 4.657, 9.272], [7.262, 9.293, 15.439], [5.241, 4.345, 10.763], [9.471, 7.399, 7.048], [4.7, 4.489, 12.284], [7.084, 4.106, 5.891], [7.123, 6.598, 11.735], [10.075, 1.815, 13.584], [6.79, 1.282, 10.705], [4.702, 6.154, 12.629], [10.009, 3.853, 5.635], [5.543, 4.683, 8.038], [4.059, 0.928, 12.624], [9.726, 6.737, 11.192], [8.255, 7.129, 10.715], [6.633, 6.41, 14.457], [3.656, 10.213, 11.633], [2.164, 1.002, 8.028], [6.124, 6.908, 12.977], [2.068, 5.464, 8.451], [10.388, 0.246, 13.856], [4.242, 1.727, 9.736], [5.662, 3.931, 13.443], [8.352, 6.4, 7.681], [6.032, 5.204, 6.565], [10.206, 9.215, 8.822], [9.286, 3.342, 21.239], [1.78, 10.202, 20.62], [9.681, 1.725, 19.131], [7.318, 0.648, 17.547], [8.526, 8.01, 13.601], [5.161, 0.92, 15.235], [3.222, 8.602, 21.069], [7.122, 2.869, 16.421], [8.309, 5.017, 15.566], [0.572, 0.087, 18.87], [9.864, 8.686, 22.884], [5.87, 3.723, 20.028], [1.81, 1.607, 22.545], [2.991, 1.566, 20.882], [6.377, 4.412, 15.31], [4.918, 5.668, 19.894], [0.707, 9.876, 15.503], [4.04, 3.384, 21.035], [8.597, 1.423, 21.034], [1.628, 6.468, 15.617], [0.551, 6.378, 17.206], [6.721, 4.758, 21.779], [5.955, 10.155, 19.848], [10.296, 3.46, 17.158], [9.677, 7.036, 20.998], [7.123, 7.749, 22.81], [5.848, 6.622, 21.858], [1.792, 9.891, 17.328], [9.791, 10.177, 20.744], [1.415, 3.558, 20.745], [1.891, 8.654, 22.699], [6.724, 1.886, 20.189], [9.737, 8.437, 15.925], [0.537, 6.928, 22.459], [1.634, 6.818, 20.76], [4.664, 0.186, 18.288], [3.793, 4.768, 17.252], [2.409, 4.8, 18.827], [1.803, 5.033, 22.768], [3.64, 8.783, 17.489], [7.593, 9.076, 19.236], [7.564, 10.497, 12.923], [8.333, 9.281, 17.319], [7.937, 7.193, 17.106], [8.63, 5.246, 21.0], [10.363, 6.084, 14.592], [0.767, 3.571, 18.828], [4.825, 3.145, 18.395], [0.536, 7.005, 19.018], [2.934, 5.179, 21.06], [0.422, 3.39, 22.439], [5.692, 5.508, 16.948], [8.293, 8.545, 21.405], [9.806, 1.425, 22.727], [8.9, 2.082, 16.938], [10.147, 5.179, 19.476], [2.671, 8.199, 19.182], [7.29, 10.339, 21.403], [5.526, 1.699, 17.041], [9.827, 5.216, 22.78], [2.349, 0.637, 14.986], [5.307, 8.394, 20.622], [7.367, 6.877, 20.434], [3.245, 6.814, 16.882], [3.852, 6.769, 22.12], [4.218, 0.026, 21.307], [1.902, 1.734, 19.081], [10.122, 8.716, 18.64], [6.564, 6.583, 18.512], [5.484, 8.132, 17.873], [7.425, 4.689, 19.2], [0.598, 10.275, 22.333], [4.21, 8.946, 15.53], [5.386, 8.368, 9.387], [9.566, 2.381, 15.011], [3.203, 3.227, 14.625], [8.848, 2.158, 12.518], [8.764, 6.861, 15.191], [5.819, 7.957, 15.85], [1.603, 8.351, 12.92], [9.872, 0.268, 16.964], [10.034, 4.229, 15.406], [4.633, 3.374, 15.936], [3.881, 10.394, 14.363], [1.667, 8.313, 14.798], [2.431, 4.635, 15.715], [3.571, 7.151, 11.371], [1.81, 6.953, 11.854]]}, "structure_after_r2SCAN": {"cell_angstrom": [10.5, 10.5, 28.0], "elements": "O O Si Si Si O O O Si O O Si O O Si O Si O Si Si O O O O O Si O Si O O O O Si O Si Si O O Si O O O O Si O O O O O O Si O O Si O O O O O O Si O Si O Si Si O O O Si Si O O O O O O O Hf O O Hf O Hf O Hf Hf O Hf O Hf Hf O O Hf O O O Hf O O O O O O Hf O O Hf O O Hf O O Hf O Hf O Hf O Hf Hf Hf O Hf O Hf O O O Hf O O O O O O O O O Hf O O Hf O Li O Li O Ta Li Li O Li O Ta O O Li O", "tags": "1110001110011001101110100001111000000010001001111010111100111110101110002211112111212211122112112221222112211121111121111221221112121211221111121111111111111111", "positions_angstrom": [[4.99, 9.887, 10.714], [9.269, 0.416, 10.79], [0.718, 6.193, 10.966], [5.177, 0.056, 6.855], [10.236, 8.836, 7.241], [8.065, 0.122, 8.554], [3.122, 3.906, 12.363], [2.477, 10.443, 10.418], [8.031, 1.049, 11.663], [1.141, 4.42, 7.635], [4.697, 5.555, 5.675], [1.664, 3.392, 11.739], [0.889, 2.655, 12.979], [2.021, 5.082, 5.27], [1.091, 3.98, 6.068], [5.918, 8.567, 13.045], [7.297, 9.247, 13.692], [6.965, 6.523, 6.818], [8.959, 9.838, 9.649], [4.748, 5.204, 9.4], [1.096, 6.352, 9.371], [5.476, 10.496, 8.418], [7.949, 6.618, 9.204], [4.266, 1.364, 6.456], [8.49, 2.088, 6.826], [3.159, 6.142, 5.8], [2.283, 10.496, 5.485], [5.469, 0.728, 9.882], [0.72, 4.6, 11.284], [1.794, 2.439, 10.418], [4.704, 6.767, 9.703], [9.384, 10.019, 6.445], [2.674, 8.983, 5.998], [4.204, 9.258, 6.576], [2.622, 1.268, 6.468], [8.585, 3.684, 6.482], [8.774, 4.814, 7.662], [2.877, 6.382, 7.388], [2.619, 1.342, 9.581], [6.706, 0.15, 6.249], [2.934, 7.616, 5.116], [1.292, 8.655, 6.83], [3.252, 9.114, 12.646], [8.154, 0.487, 6.976], [1.854, 2.555, 5.89], [8.057, 8.746, 10.446], [3.191, 4.653, 9.267], [7.111, 9.355, 15.297], [5.241, 4.354, 10.719], [9.471, 7.399, 7.048], [4.669, 4.507, 12.224], [7.084, 4.106, 5.891], [7.076, 6.582, 11.671], [10.0, 1.894, 13.478], [6.77, 1.35, 10.624], [4.64, 6.171, 12.555], [10.009, 3.853, 5.635], [5.543, 4.683, 8.038], [3.946, 0.979, 12.518], [9.698, 6.735, 11.162], [8.231, 7.14, 10.698], [6.535, 6.506, 14.372], [3.617, 10.219, 11.563], [2.164, 1.002, 8.028], [6.053, 6.951, 12.873], [2.068, 5.464, 8.451], [10.306, 0.322, 13.701], [4.216, 1.748, 9.7], [5.661, 3.965, 13.352], [8.352, 6.4, 7.681], [6.032, 5.204, 6.565], [10.206, 9.215, 8.822], [9.126, 3.435, 21.068], [1.62, 10.296, 20.449], [9.514, 1.826, 18.967], [7.148, 0.713, 17.416], [8.429, 8.092, 13.47], [5.046, 1.007, 15.11], [3.062, 8.696, 20.898], [6.975, 2.958, 16.33], [8.198, 5.088, 15.457], [0.415, 0.188, 18.714], [9.704, 8.78, 22.712], [5.717, 3.814, 19.876], [1.65, 1.701, 22.374], [2.831, 1.66, 20.711], [6.268, 4.5, 15.225], [4.764, 5.772, 19.717], [0.568, 9.967, 15.378], [3.88, 3.478, 20.864], [8.437, 1.517, 20.863], [1.495, 6.553, 15.451], [0.383, 6.482, 17.02], [6.561, 4.852, 21.608], [5.81, 10.247, 19.672], [10.13, 3.558, 17.003], [9.516, 7.13, 20.827], [6.963, 7.843, 22.639], [5.688, 6.716, 21.687], [1.645, 9.99, 17.184], [9.631, 10.271, 20.573], [1.255, 3.652, 20.574], [1.731, 8.748, 22.528], [6.551, 1.975, 20.003], [9.594, 8.535, 15.783], [0.377, 7.022, 22.288], [1.474, 6.911, 20.589], [4.48, 0.28, 18.131], [3.642, 4.867, 17.096], [2.242, 4.926, 18.657], [1.643, 5.127, 22.597], [3.489, 8.885, 17.334], [7.439, 9.137, 19.086], [7.478, 10.6, 12.848], [8.18, 9.359, 17.174], [7.801, 7.272, 16.974], [8.47, 5.339, 20.829], [10.234, 6.168, 14.432], [0.614, 3.683, 18.656], [4.659, 3.26, 18.239], [0.39, 7.091, 18.841], [2.774, 5.272, 20.888], [0.262, 3.484, 22.268], [5.531, 5.629, 16.801], [8.133, 8.639, 21.234], [9.646, 1.519, 22.556], [8.754, 2.163, 16.818], [9.991, 5.275, 19.307], [2.523, 8.282, 19.011], [7.13, 10.433, 21.232], [5.371, 1.795, 16.914], [9.667, 5.31, 22.609], [2.232, 0.755, 14.893], [5.147, 8.487, 20.45], [7.209, 6.97, 20.276], [3.097, 6.909, 16.716], [3.692, 6.863, 21.949], [4.058, 0.12, 21.136], [1.738, 1.833, 18.913], [9.986, 8.801, 18.482], [6.398, 6.695, 18.373], [5.342, 8.251, 17.707], [7.263, 4.784, 19.032], [0.438, 10.369, 22.162], [4.079, 9.016, 15.382], [5.321, 8.408, 9.358], [9.435, 2.432, 14.89], [2.972, 3.254, 14.564], [8.806, 2.261, 12.388], [8.649, 6.935, 15.07], [5.662, 8.002, 15.708], [1.506, 8.432, 12.803], [9.716, 0.349, 16.826], [9.89, 4.308, 15.254], [4.483, 3.47, 15.782], [3.752, 10.489, 14.265], [1.523, 8.423, 14.659], [2.261, 4.708, 15.583], [3.507, 7.202, 11.353], [1.762, 6.955, 11.851]]}, "run_times": ["melt and quench of 2 cells with the learned potential PET-MAD, 64 runs (160 atoms): 2,686 to 5,239 s each on 4 vCPUs (AMD EPYC, Intel Xeon).", "r²SCAN relaxation, 127 runs (160 atoms): 99 to 911 s each on 16 vCPUs (AMD EPYC, Intel Xeon).", "HSE06 single point, 3 runs (160 atoms): 622 to 738 s each on 16 vCPUs (Intel Xeon)."]}